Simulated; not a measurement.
{"formula": "Ba2SmNbO6", "space_group": "Fm-3m", "property": "band gap under pressure", "method": {"name": "r²SCAN, from cells of slightly less and more volume with the shape and atoms relaxed, at 0 K", "program": "our DFT code", "known_error": "In our tests of r²SCAN on nine mostly stiff crystals without moments, the gap's dE/d ln V was on average 1.0 eV from the measured one and its dE/dP 7 meV per GPa, though a soft crystal's error per GPa can be many times that; none of those tests used our PAW files with 4f in the core."}, "notes": ["With 4f held in the core, the band edges are those of the other electrons, and the real crystal may have a 4f level between them.", "The remaining notes are on the crystal's structure and ground state.", "A real form can lie above another if it is made at high pressure or temperature. DFT can also misrank two forms, as r²SCAN puts rutile above anatase, and hcp Co above bcc.", "Sm is calculated as trivalent, with its 4f electrons held in the core, so their moment and levels are left out. Its PAW file is pslibrary's, regenerated with an added f projector that was set by agreement with VASP.", "Sm's empty 4f level may really lie below the conduction band, and narrow the gap.", "The gap in r²SCAN is usually too narrow, unless a real 4f level lies inside it."], "structure": {"cell": {"a": 8.566}, "sites": [["Ba", "8c", 0.25, 0.25, 0.25], ["Sm", "4a", 0, 0, 0], ["Nb", "4b", 0.5, 0.5, 0.5], ["O", "24e", 0.2673, 0, 0]], "relaxed_in": "r²SCAN", "starting_structure": "a calculated one from the Materials Project"}, "values": {"gap_slope_with_pressure_meV_per_GPa": 17.9, "gap_slope_with_log_volume_eV": -2.59, "least_direct_gap_slope_with_log_volume_eV": -2.51, "hydrostatic_bulk_modulus_GPa": 145}, "ground_state": {"method": "r²SCAN", "program": "our DFT code", "energy_above_hull_meV_per_atom": 9, "band_gap_eV": 3.51, "magnetic_order_without_4f_moments": "none"}, "notes_on_the_results": {"notes": ["With 2% less and more volume (steps of 0.02 in ln V), and the shape and atoms relaxed, the pressure changes by +3.03 and −2.77 GPa, which is a bulk modulus of 145 GPa.", "The r²SCAN gap changes by +52 meV when squeezed and by −52 meV when stretched, so dE/d ln V is −2.59 eV and dE/dP is 17.9 meV per GPa.", "The least direct gap changes by +50 meV when squeezed and by −50 meV when stretched, so its dE/d ln V is −2.51 eV and its dE/dP is 17.3 meV per GPa.", "The remaining notes are on the crystal's structure and ground state.", "The crystal lies 9 meV per atom above another structure of this formula, one built by analogy with a form of Ba₂NdNbO₆, in space group C2/m."]}, "run_times": {"this_property": ["Our DFT code, r²SCAN relaxation in a fixed cell, 3 runs (10 atoms, 6×6×6 k-mesh): from 9 s (1 step) to 15 s (3 steps) on 4 vCPUs (AMD EPYC), summing to 37 s.", "Our DFT code, r²SCAN single point with band energies, 3 runs (10 atoms, 4×4×4 k-mesh, bands at 23 k-points): 8 to 9 s each on 4 vCPUs (AMD EPYC), summing to 25 s.", "Together these used 4.1 vCPU-minutes."]}}